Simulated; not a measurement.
{"material": "amorphous SiO₂/largely crystalline HfO₂ with an oxide layer of 50% Sm and 50% V", "family": "dipole layers between amorphous silica and largely crystalline hafnia", "design": {"dopant": "Sm", "codopant": "V", "share": 50}, "added_cations_1e14_per_cm2": {"Sm": 3.63, "V": 3.63}, "method": "Learned potentials made this structure. NEP89 quenched the two films, and PET-MAD relaxed them, and then, with every mass set to 25 u, melted the middle of the stack at 5000 K, held it at 3200 K for 4.5 ps, cooled it to 1400 K in 9 ps and then to 100 K, and relaxed it. r²SCAN in our DFT code at 500 eV (PAW, Γ point, dipole correction) then relaxed it for up to 12 steps, towards 0.12 eV/Å. Atoms tagged 0 stayed where the potentials put them, and those tagged 2 moved as one body. The undoped stacks' and crystalline oxides' values were calculated beforehand in our DFT code, with the same PAW files. A threshold shift is the vacuum step of a blank, which is the same stack with a layer of HfO₂, less this stack's. The learned potential is poor for open 4f shells, so it melted Y in place of Sm, and only the DFT relaxation tells the two apart. There Sm is trivalent, with its 4f electrons held in the core, so their levels are left out of the gap.", "check_against_measurements": "This method missed its check: for six elements, differences between mean shifts were 0.32 V off, where 0.25 was allowed and predicting no change gives 0.44. That supports a large change's direction, and not its size. The other quantities are unchecked. No measured shift was compared for Sm. No measured shift was compared for V.", "limits": "There is no silicon channel, gate metal or fixed charge, and the layer was put at the interface by hand. The potentials have no explicit long-range electrostatics. PET-MAD's energies favour large dipoles more than r²SCAN's do, so it probably exaggerates differences between layers. The slab's free faces can set its gap. The melt's height is fixed by an assumed volume for each oxide, which the added thickness mostly repeats.", "note": "This is one small glass. Its step scatters from glass to glass by 0.6 to 1.2 V, depending on the layer, so only the mean of many is a prediction. A state's shares are as our DFT code divides it among the atoms, and another division would give other shares.", "caution": "Some of these results are doubtful; see the notes after them.", "zero_of_the_shifts": "The blank only adds HfO₂ to HfO₂, which should shift nothing, yet its vacuum step lies 0.26 ± 0.05 V from that of the stack with no layer, for an unknown cause. So the zero of these shifts is unsure by about that much, and those from the blank were mostly more negative than the measured ones. This layer's mean shift is negative from the blank and positive from the stack with no layer, so the calculation doesn't show which way it moves a threshold.", "threshold_shift_of_all_cells_V": {"mean": -0.241, "standard_error": 0.066, "cells": 127, "mean_from_the_stack_with_no_layer": 0.026}, "r2SCAN": {"vacuum_step_hafnia_less_silica_eV": -0.426, "slab_gap_eV": 1.567, "highest_filled_state_shares": {"O": 0.95, "Si": 0.0, "Hf": 0.05, "V": 0.0, "Sm": 0.0}, "lowest_empty_state_shares": {"O": 0.28, "Si": 0.02, "Hf": 0.0, "V": 0.69, "Sm": 0.01}, "threshold_shift_V": -1.255, "largest_force_left_eV_per_angstrom": 0.062, "dopants": {"Sm": {"effective_coordination_number": 5.31, "oxygen_bond_angstrom": 2.317, "share_of_its_oxygens_on_Si": 0.32, "share_of_its_oxygens_on_Hf": 0.59}, "V": {"effective_coordination_number": 3.61, "oxygen_bond_angstrom": 1.706, "share_of_its_oxygens_on_Si": 0.44, "share_of_its_oxygens_on_Hf": 0.31}}, "Si_O_Si_bridges": 41, "oxygens_on_one_Si": 14, "O_O_bonds": 0}, "structure_from_the_learned_potentials": {"cell_angstrom": [10.5, 10.5, 30.0], "elements": "O O Si O O Si O Si Si O O O Si O O O O O O O O O O Si O O O O O Si Si O Si Si O O O O Si O O O O Si Si O Si Si Si O O Si Si O Si O O O Si O O O Si O Si O O Si O O O Si O O Hf O O O Hf O Hf O O O O O O Hf O O Hf O O O O O Hf O Hf O Hf O Hf O Hf Hf O Hf Hf Hf O Hf O O Hf O O Hf O Hf O Hf O O O O O O O O Hf Hf O Hf O O O O Hf O Hf O O O O V O O Sm V O O O O O Sm V O V Sm O O O O O O Sm O", "tags": "101110010000011110111100011001100101111000100010100000101101001000011010121221211211122112111121122211222212222121212122112212211112111222211212111111111111111111111111", "positions_angstrom": [[6.442, 6.629, 10.804], [4.267, 9.809, 8.918], [1.903, 2.62, 10.548], [0.519, 3.679, 14.024], [0.309, 2.533, 10.535], [1.011, 0.326, 6.871], [6.202, 9.382, 6.998], [10.489, 10.379, 12.687], [4.406, 6.244, 7.339], [1.91, 1.123, 5.769], [3.037, 5.492, 7.73], [6.726, 3.792, 5.31], [10.164, 8.204, 6.758], [1.179, 6.63, 10.093], [6.579, 3.118, 15.059], [1.556, 10.34, 12.313], [8.5, 3.159, 11.854], [7.624, 4.59, 7.728], [2.459, 9.121, 10.384], [1.112, 3.988, 16.603], [2.378, 2.904, 12.09], [2.707, 1.289, 10.08], [8.337, 10.475, 7.988], [10.288, 6.881, 9.299], [7.386, 8.302, 9.037], [2.16, 3.874, 9.528], [7.647, 8.525, 11.864], [5.408, 3.419, 7.592], [9.9, 5.67, 8.293], [2.661, 9.186, 11.99], [8.655, 8.014, 13.06], [10.489, 1.35, 7.576], [3.357, 1.663, 6.296], [2.116, 6.387, 11.388], [8.288, 2.269, 6.656], [3.673, 5.882, 11.023], [4.1, 9.334, 12.632], [0.511, 9.232, 16.054], [7.649, 7.679, 10.489], [9.252, 4.658, 5.806], [2.946, 2.609, 7.577], [0.332, 9.541, 6.145], [10.02, 8.821, 12.72], [2.288, 4.052, 7.905], [7.985, 3.82, 6.338], [8.599, 2.178, 9.292], [9.275, 2.159, 10.869], [4.647, 9.438, 7.377], [2.817, 10.324, 9.402], [0.233, 6.815, 6.123], [1.908, 10.267, 8.095], [6.268, 4.406, 8.581], [8.918, 1.454, 7.894], [4.84, 5.424, 5.974], [1.871, 3.999, 13.174], [10.433, 8.205, 8.372], [2.213, 7.648, 12.401], [1.425, 5.26, 12.285], [7.622, 9.087, 7.651], [9.095, 6.964, 10.387], [4.16, 0.255, 6.524], [5.475, 5.844, 8.548], [0.046, 4.281, 15.469], [4.175, 7.852, 7.13], [10.364, 5.351, 6.761], [8.543, 8.26, 6.598], [1.026, 4.237, 6.904], [1.265, 0.007, 15.305], [5.74, 4.839, 12.606], [4.233, 2.712, 5.38], [9.499, 0.707, 11.677], [5.255, 3.833, 5.995], [3.03, 8.094, 17.847], [6.602, 0.805, 24.63], [6.304, 2.597, 20.577], [6.605, 4.304, 24.64], [1.35, 0.803, 24.63], [0.053, 0.701, 21.054], [2.646, 9.545, 24.261], [0.104, 0.478, 14.213], [6.932, 5.971, 20.503], [9.372, 2.553, 22.871], [5.513, 7.837, 21.066], [7.804, 0.946, 16.512], [8.068, 9.494, 18.606], [9.043, 7.805, 24.682], [6.65, 6.051, 22.678], [1.426, 2.547, 17.966], [5.294, 4.442, 20.986], [6.646, 9.554, 22.673], [1.203, 5.811, 20.405], [7.714, 1.114, 20.325], [3.149, 6.212, 20.149], [8.014, 7.957, 20.762], [6.651, 2.561, 22.676], [0.049, 4.371, 21.059], [4.093, 4.58, 19.166], [1.398, 6.049, 22.678], [2.648, 2.548, 24.264], [6.602, 7.806, 24.631], [6.941, 9.646, 20.54], [7.744, 3.958, 20.577], [7.898, 9.551, 24.256], [4.118, 9.547, 22.871], [10.484, 0.802, 23.157], [7.899, 2.551, 24.26], [4.798, 0.744, 17.444], [7.899, 6.052, 24.263], [2.647, 6.046, 24.266], [10.484, 7.802, 23.157], [3.792, 7.799, 24.688], [4.087, 0.6, 19.277], [3.796, 4.297, 24.69], [5.546, 9.417, 19.014], [5.232, 7.799, 23.16], [0.329, 7.775, 20.898], [4.121, 6.049, 22.877], [6.358, 10.106, 17.194], [1.35, 7.798, 24.633], [10.487, 4.302, 23.161], [2.15, 1.006, 19.181], [4.248, 7.776, 19.445], [9.043, 0.799, 24.682], [9.37, 9.553, 22.865], [0.387, 9.194, 18.697], [3.791, 0.794, 24.684], [1.401, 2.558, 22.677], [9.196, 7.673, 17.058], [2.118, 4.04, 19.258], [3.191, 9.388, 20.249], [1.293, 7.672, 17.113], [5.238, 4.301, 23.164], [0.578, 6.516, 18.615], [1.24, 9.733, 20.463], [5.306, 0.702, 21.003], [4.123, 2.551, 22.877], [1.397, 9.55, 22.674], [9.046, 4.3, 24.684], [5.232, 0.799, 23.158], [4.649, 2.616, 19.33], [9.28, 7.726, 19.175], [1.354, 4.301, 24.639], [5.763, 8.943, 15.869], [9.371, 6.052, 22.874], [2.446, 6.797, 15.611], [7.588, 2.753, 16.323], [5.501, 6.164, 19.006], [3.033, 4.293, 14.272], [4.124, 8.478, 14.612], [5.36, 5.35, 11.113], [7.562, 5.886, 15.691], [8.3, 8.41, 14.61], [1.147, 1.144, 16.477], [8.383, 6.021, 19.185], [3.894, 4.776, 17.115], [9.715, 0.084, 17.398], [3.549, 5.438, 15.55], [7.03, 3.279, 17.75], [8.771, 6.926, 15.551], [7.828, 4.352, 13.506], [4.832, 6.214, 14.921], [2.713, 10.03, 14.946], [10.301, 5.91, 15.449], [8.682, 6.392, 13.237], [6.076, 4.004, 10.132], [10.096, 2.104, 18.408], [9.473, 2.565, 20.439], [9.076, 3.554, 15.586]]}, "structure_after_r2SCAN": {"cell_angstrom": [10.5, 10.5, 30.0], "elements": "O O Si O O Si O Si Si O O O Si O O O O O O O O O O Si O O O O O Si Si O Si Si O O O O Si O O O O Si Si O Si Si Si O O Si Si O Si O O O Si O O O Si O Si O O Si O O O Si O O Hf O O O Hf O Hf O O O O O O Hf O O Hf O O O O O Hf O Hf O Hf O Hf O Hf Hf O Hf Hf Hf O Hf O O Hf O O Hf O Hf O Hf O O O O O O O O Hf Hf O Hf O O O O Hf O Hf O O O O V O O Sm V O O O O O Sm V O V Sm O O O O O O Sm O", "tags": "101110010000011110111100011001100101111000100010100000101101001000011010121221211211122112111121122211222212222121212122112212211112111222211212111111111111111111111111", "positions_angstrom": [[6.501, 6.589, 10.837], [4.267, 9.809, 8.918], [1.857, 2.608, 10.543], [0.159, 3.942, 13.939], [0.284, 2.437, 10.412], [1.011, 0.326, 6.871], [6.202, 9.382, 6.998], [10.38, 10.449, 12.711], [4.406, 6.244, 7.339], [1.91, 1.123, 5.769], [3.037, 5.492, 7.73], [6.726, 3.792, 5.31], [10.164, 8.204, 6.758], [1.183, 6.654, 10.064], [6.29, 3.171, 14.83], [1.429, 10.395, 12.289], [8.505, 3.242, 11.743], [7.624, 4.59, 7.728], [2.434, 9.171, 10.401], [0.736, 3.947, 16.554], [2.13, 2.891, 12.128], [2.74, 1.314, 10.093], [8.337, 10.475, 7.988], [10.288, 6.881, 9.299], [7.386, 8.302, 9.037], [2.152, 3.871, 9.533], [7.583, 8.612, 11.795], [5.408, 3.419, 7.592], [9.9, 5.67, 8.293], [2.564, 9.261, 12.013], [8.495, 8.176, 13.084], [10.489, 1.35, 7.576], [3.357, 1.663, 6.296], [2.086, 6.459, 11.383], [8.288, 2.269, 6.656], [3.638, 6.036, 10.937], [3.978, 9.394, 12.698], [0.199, 9.145, 15.967], [7.654, 7.685, 10.482], [9.252, 4.658, 5.806], [2.946, 2.609, 7.577], [0.332, 9.541, 6.145], [9.903, 8.9, 12.79], [2.288, 4.052, 7.905], [7.985, 3.82, 6.338], [8.599, 2.178, 9.292], [9.253, 2.172, 10.833], [4.647, 9.438, 7.377], [2.823, 10.349, 9.406], [0.233, 6.815, 6.123], [1.908, 10.267, 8.095], [6.268, 4.406, 8.581], [8.918, 1.454, 7.894], [4.84, 5.424, 5.974], [1.625, 4.019, 13.188], [10.433, 8.205, 8.372], [2.103, 7.716, 12.406], [1.433, 5.312, 12.264], [7.622, 9.087, 7.651], [9.104, 6.974, 10.4], [4.16, 0.255, 6.524], [5.475, 5.844, 8.548], [-0.315, 4.371, 15.459], [4.175, 7.852, 7.13], [10.364, 5.351, 6.761], [8.543, 8.26, 6.598], [1.026, 4.237, 6.904], [1.008, -0.032, 15.373], [5.512, 4.896, 12.562], [4.233, 2.712, 5.38], [9.397, 0.757, 11.693], [5.255, 3.833, 5.995], [2.383, 7.969, 17.81], [5.831, 0.848, 24.664], [5.54, 2.623, 20.658], [5.834, 4.347, 24.673], [0.58, 0.846, 24.664], [-0.73, 0.708, 21.077], [1.875, 9.588, 24.295], [-0.064, 0.549, 14.231], [6.221, 6.03, 20.514], [8.601, 2.595, 22.904], [4.802, 7.878, 21.093], [7.197, 1.014, 16.476], [7.407, 9.525, 18.605], [8.272, 7.847, 24.716], [5.879, 6.094, 22.712], [0.848, 2.529, 17.992], [4.52, 4.465, 21.053], [5.876, 9.597, 22.706], [0.478, 5.864, 20.461], [6.916, 1.15, 20.295], [2.423, 6.266, 20.207], [7.318, 7.998, 20.795], [5.88, 2.604, 22.71], [-0.73, 4.462, 21.09], [3.366, 4.599, 19.284], [0.628, 6.092, 22.712], [1.878, 2.591, 24.298], [5.832, 7.849, 24.665], [6.213, 9.654, 20.606], [6.947, 4.009, 20.52], [7.127, 9.594, 24.29], [3.348, 9.59, 22.904], [9.714, 0.845, 23.19], [7.128, 2.593, 24.294], [4.112, 0.747, 17.498], [7.128, 6.094, 24.297], [1.876, 6.089, 24.299], [9.713, 7.844, 23.191], [3.021, 7.841, 24.722], [3.388, 0.601, 19.322], [3.026, 4.34, 24.724], [4.862, 9.44, 19.061], [4.462, 7.842, 23.194], [-0.417, 7.813, 20.924], [3.35, 6.092, 22.911], [5.771, 10.217, 17.306], [0.579, 7.841, 24.667], [9.716, 4.345, 23.194], [1.449, 1.066, 19.333], [3.542, 7.793, 19.458], [8.272, 0.842, 24.715], [8.599, 9.596, 22.898], [-0.272, 9.229, 18.728], [3.02, 0.836, 24.717], [0.63, 2.601, 22.711], [8.713, 7.829, 17.014], [1.389, 4.059, 19.322], [2.46, 9.378, 20.227], [0.672, 7.479, 17.043], [4.467, 4.344, 23.198], [-0.125, 6.527, 18.651], [0.518, 9.784, 20.495], [4.542, 0.723, 21.054], [3.352, 2.594, 22.91], [0.626, 9.592, 22.708], [8.275, 4.343, 24.718], [4.461, 0.842, 23.192], [3.944, 2.633, 19.356], [8.602, 7.791, 19.202], [0.583, 4.344, 24.672], [5.416, 8.935, 16.016], [8.6, 6.094, 22.908], [1.991, 6.6, 15.635], [7.175, 2.809, 16.194], [4.778, 6.167, 19.06], [2.727, 4.128, 14.358], [3.816, 8.361, 14.685], [5.282, 5.405, 11.051], [7.141, 6.032, 15.588], [7.962, 8.612, 14.562], [0.81, 1.042, 16.578], [7.628, 6.13, 19.134], [3.352, 4.646, 17.232], [9.161, -0.026, 17.199], [3.132, 5.294, 15.656], [6.533, 3.466, 17.502], [8.347, 7.06, 15.493], [7.696, 4.383, 13.415], [4.454, 6.082, 15.113], [2.451, 10.04, 14.972], [9.908, 6.0, 15.632], [8.554, 6.57, 13.361], [6.022, 4.02, 10.132], [9.484, 2.118, 18.234], [8.77, 2.61, 20.325], [8.73, 3.618, 15.509]]}, "notes_on_the_results": {"known_limit": "Where our DFT code holds a lanthanide's 4f shell in the core, it uses pslibrary's PAW files with an added f projector. That projector was set by agreement with VASP, so a repeat in VASP isn't wholly independent. "}, "run_times": ["melt and quench of 2 cells with the learned potential PET-MAD, 64 runs (168 atoms): 2,203 to 5,305 s each on 4 vCPUs (AMD EPYC, Intel Xeon).", "r²SCAN relaxation in our DFT code, 128 runs (168 atoms): 153 to 782 s each on 16 vCPUs (AMD EPYC, Intel Xeon).", "HSE06 single point in our DFT code, 4 runs (168 atoms): 536 to 917 s each on 16 vCPUs (AMD EPYC)."]}